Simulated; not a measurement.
{"property": "capture of carriers at a defect's level", "host": "monoclinic HfO₂", "formula": "HfO2", "space_group": "P2_1/c", "defect": "Lu on a site of Hf next to an interstitial Li", "symbol": "Lu_Hf–Li_i", "level": "(+1/0)", "series": ["Capture at the levels of Lu_Hf–Li_i in monoclinic HfO₂", "Capture at the (+1/0) level of Lu_Hf in monoclinic HfO₂, alone and with a neighbouring defect", "Capture at the (+1/0) level of Li_i in monoclinic HfO₂, alone and with a neighbouring defect"], "method": "Every value is calculated by DFT, and not measured, in our plane-wave PAW DFT code. Each is under its method's name: the screened hybrid HSE06; DD-r²SCAN, which is r²SCAN with a share of 1/ε∞ = 0.22 of unscreened exact exchange; the middle-range hybrid HISS; or plain r²SCAN, whose gap is too narrow. The cell has 144 sites, on r²SCAN's lattice, with one mean-value k-point and smooth cutoffs centred on 510 eV (HSE06 and HISS) and 540 eV (DD-r²SCAN and r²SCAN). Each charge's start came from a search of many sites, shapes and spins in r²SCAN and HSE06, on an earlier build. HSE06 relaxed those starts. To find two states that a downhill path joins, one charge's structure is then given the other charge and relaxed. Each method relaxed both states at those spins, and followed each along the line through the minima, with closed shells kept unpolarised. Lower electronic states were searched for at both minima's structures, and not at the other points. The points take a looser SCF tolerance than the default, which moved a test's energy by under 0.2 meV. Where the carrier leaves its orbital on the defect, the difference of the two curves is extended as a straight line. Levels have Kumagai and Oba's correction (Phys. Rev. B 89, 195205), and count from that method's own band edges. The ions beyond the cell are added, as a second vibration that a point charge displaces, to the relaxation energies, Huang–Rhys factors, light, barriers and cross-sections. Cross-sections follow Alkauskas, Yan and Van de Walle (Phys. Rev. B 90, 075202), on each method's anharmonic curves. All take HSE06's electron–phonon coupling with the bands within 26 meV of the edge, uncorrected for the cell's charge, and a point charge's Sommerfeld factor at HSE06's harmonic mean mass. That analysis is by our own code. There is no spin–orbit coupling, dispersion term, vibrational entropy or narrowing of the gap by vibrations.", "lab_check": {"result": "This kind missed most of the marks that were set before it was compared with measurements. Only its levels passed. The figures are HSE06's, mostly for Si, Ge and GaN, and no gate oxide or silicon nitride was checked.", "levels": "Passed in HSE06 and DD-r²SCAN, and missed in the other two. 55 of 57 were found, and missed by 0.13 eV on average (10% of the gap), and by up to 0.67. DD-r²SCAN's missed by 0.13, HISS's by 0.18 and r²SCAN's by 0.28. Differences within a host missed by 0.14 eV, which is 90% of their mean size, though those over 0.2 eV had the right sign in 93% of pairs. The only three in oxides (Ga₂O₃ and ZnO) were all about 0.4 eV too shallow (34 to 71% of their depth). HSE06's gaps of GaN and AlN are 8% too narrow, and the other hybrids' 5 to 16% too wide. Oxides' gaps may be further off.", "relaxation_energies": "Missed. 20 were too large by 0.17 eV on average (53% of the measured mean), as an offset and not a factor, and the other hybrids' were larger still. In GaN about 0.07 eV of that comes from how the measured ones are defined. Changes within a host were good to 28%, and those over 0.1 eV had the right sign in 96% of pairs. Ten phonon energies were 37% too low, largely as they leave out the ions beyond the cell.", "light": "Missed. All 16 energies were too low, by 0.45 eV on average (17%; DD-r²SCAN's missed by 12% and HISS's by 11%) and by up to 1.3 in ZnO, though changes over 0.2 eV within a host all had the right sign. Ten widths in GaN were within 11% on average, but their order was unreliable.", "cross_sections": "Missed badly. 30 of 44 got a value. The 16 that release under three times their relaxation energy were off by a median factor of 10, and by up to 10⁵. The other 14 were off by a median factor of about 6,000, and by up to 10¹⁰ or more, nearly all too low, as were all 7 at attractive centres.", "barriers": "Missed. The cross-sections' own had a value for only 11, which missed by 0.02 eV on average, or as much as their size. Of the 16 classical barriers on the curves, 8 were under 0.1 eV, and the rest were 0.12 to 2.3 eV. So a high barrier or a small cross-section here doesn't show that the real capture is slow."}, "known_error": "A random sample, of 69 levels of 25 defects, was repeated in HSE06 in a cell about twice as large, at one k-point. In gaps over 2 eV the levels moved by 0.3% of the gap on average, the relaxation energies by 1.5% of their mean and the barriers by 5% of theirs. In narrower gaps those were 1.3%, 7% and 27%, the last mostly in a few cases. Cross-sections typically moved under twofold, but at worst by over 10⁵ (in Ge). By the later, fuller set of those repeats, about one in nine distances between the minima, and one in seven Huang–Rhys factors, moved by 10% or more. Searching 26 crossings in all coordinates changed their barriers by about 20% of their mean, and lowered 5 by over 0.1 eV. In a small cell, VASP's HSE06 repeated 172 sums of the two relaxation energies to 0.3% of their mean in the wider gaps, and to 0.5% in the narrower. In one more it ended in another electronic state, and was 55% higher. A barrier that rests on an extended curve is rough. Searching 61 defects again, with three times the random moves, found a lower state at 7 of their 183 stable charges (4%).", "definitions": "Q is the mass-weighted distance along the straight line from the higher charge's minimum (x = 0) to the lower's (x = 1). A charge's relaxation energy is its energy at the other's structure above its own minimum. Its phonon energy is from the cell's curvature along Q about that minimum, and its Huang–Rhys factor counts the phonons in its relaxation. A barrier on the curves is the least classical energy at which the two states meet, with the carrier at its band's edge. Tunnelling or a crossing off the line can make a real activation energy far lower, and a repulsive centre's field adds to it. Marcus's is (released − λ)²/4λ, for the mean relaxation energy λ, where the two are within twofold. A capture is inverted if it releases more than the final charge's relaxation energy. Light's energies are vertical ones, between the level and that band's edge. They're given where they lie in the gap and both charges keep the carrier on the defect, and don't show that it glows. A width is at half height, for a Gaussian. It takes one vibration along the line for all those in the cell, and so is narrower than they would give wherever soft and stiff ones both take part. A cross-section is for direct capture by many phonons alone, into one final structure, and is the coefficient over √(3kT/m), with the density-of-states mass. It leaves out capture through excited or hydrogen-like states, other vibrations, Auger capture and light, so a real one can be far larger. The carrier is taken to be in its band, though many oxides trap holes by themselves. A host's atom between the sites, with an empty site beside it, has sometimes just swung aside by about 1 Å, with its bonds whole. A small v is a vacancy.", "notes_with_values_in_HSE06_unless_they_name_another_method": ["In this host HSE06 traps a hole with no defect, about 0.11 eV from its band's edge. So a defect binds one only by as much as its level is deeper than that.", "Some of these results are doubtful; see the notes after them."], "band_gap_eV": {"HSE06": 5.72, "DD-r²SCAN": 6.58, "HISS": 6.58, "r²SCAN": 4.59}, "level_above_valence_band_eV": {"HSE06": 0.28, "DD-r²SCAN": 0.76, "HISS": 0.8}, "distance_between_the_minima_u½Å": {"HSE06": 3.39, "DD-r²SCAN": 3.64, "HISS": 4.93}, "longest_move_of_an_atom_Å": {"HSE06": 0.18, "DD-r²SCAN": 0.2, "HISS": 0.7}, "part_of_each_relaxation_energy_from_ions_beyond_the_cell_eV": 0.28, "states": [{"charge": 1, "net_spin_μB": 1, "structure_in_HSE06": "One Li lies between the sites, with 5 O at 1.80 to 2.31 Å, 2 Hf at 2.48 to 2.74 Å and 1 Lu at 2.60 Å. One Lu lies on a 7-fold site of Hf, with 7 O at 2.17 to 2.31 Å and 1 Li at 2.60 Å. Those two atoms are 2.60 Å apart.", "relaxation_is_a_rough_one_from_an_extended_curve_in": "HSE06, DD-r²SCAN and HISS", "relaxation_energy_eV": {"HSE06": 0.94, "DD-r²SCAN": 1.18, "HISS": 1.28}, "phonon_energy_meV": {"HSE06": 23, "DD-r²SCAN": 24, "HISS": 23}, "Huang_Rhys_factor": {"HSE06": 32.0, "DD-r²SCAN": 41.0, "HISS": 47.0}}, {"charge": 0, "net_spin_μB": 0, "structure_in_HSE06": "One Li lies between the sites, with 5 O at 1.79 to 2.20 Å, 2 Hf at 2.45 to 2.82 Å and 1 Lu at 2.58 Å. One Lu lies on a 7-fold site of Hf, with 7 O at 2.19 to 2.31 Å and 1 Li at 2.58 Å. Those two atoms are 2.58 Å apart.", "relaxation_energy_eV": {"HSE06": 1.24, "DD-r²SCAN": 1.36, "HISS": 1.5}, "phonon_energy_meV": {"HSE06": 27, "DD-r²SCAN": 27, "HISS": 23}, "Huang_Rhys_factor": {"HSE06": 38.0, "DD-r²SCAN": 43.0, "HISS": 55.0}}], "electron_capture": {"reaction": "Lu_Hf–Li_i(+1) + e⁻ → Lu_Hf–Li_i(0)", "centre": "attractive", "energy_released_eV": {"HSE06": 5.44, "DD-r²SCAN": 5.82, "HISS": 5.78}, "barrier_on_the_curves_eV": {"HSE06": "over 2.5", "DD-r²SCAN": "over 2.5", "HISS": "over 2.5"}, "Marcus's_barrier_eV": {"HSE06": "over 2.5", "DD-r²SCAN": "over 2.5", "HISS": "over 2.5"}, "emitted_light_eV": {"HSE06": 4.2, "DD-r²SCAN": 4.46, "HISS": 4.28}, "its_width_at_0_K_eV": {"HSE06": 0.53, "DD-r²SCAN": 0.54, "HISS": 0.49}, "doubts_on_the_cross_section": "In HSE06 the capture releases over three times its relaxation energy, where one vibration gives far too little, and other routes usually take over. An attractive centre often captures much faster through its hydrogen-like states.", "direct_multiphonon_cross_section_at_300_K_cm²": {"HSE06": "under 1e-24", "DD-r²SCAN": "under 1e-24"}, "in_HSE06": {"coupling_eV_per_u½Å": 0.0047, "coupling_taken_at": "Lu_Hf–Li_i(+1)", "Sommerfeld_factor_at_300_K": 10.0}}, "hole_capture": {"reaction": "Lu_Hf–Li_i(0) + h⁺ → Lu_Hf–Li_i(+1)", "centre": "neutral", "energy_released_eV": {"HSE06": 0.28, "DD-r²SCAN": 0.76, "HISS": 0.8}, "barrier_rests_on_an_extended_curve_in": "HSE06 and DD-r²SCAN", "barrier_on_the_curves_eV": {"DD-r²SCAN": 0.04, "HISS": 0.06}, "Marcus's_barrier_eV": {"HSE06": 0.15, "DD-r²SCAN": 0.05, "HISS": 0.06}, "absorbed_light_that_frees_the_carrier_eV": {"HSE06": 1.52, "DD-r²SCAN": 2.12, "HISS": 2.3}, "doubts_on_the_cross_section": "A value over 1.4e-14 cm² passes what s-wave scattering allows at 300 K, so it only shows that the capture is very fast.", "direct_multiphonon_cross_section_at_300_K_cm²": {"HSE06": 1.1e-15, "DD-r²SCAN": 3.5e-14}, "its_range_among_the_hybrids_in_decades": 1.5, "in_HSE06": {"coupling_eV_per_u½Å": 0.059, "coupling_taken_at": "Lu_Hf–Li_i(+1)", "Sommerfeld_factor_at_300_K": 1.0, "coefficient_at_300_K_cm³_per_s": 7.6e-09, "cross_section_cm²": {"150 K": 1.7e-16, "450 K": 2.8e-15}, "its_activation_energy_near_300_K_eV": 0.06}}, "agreement_between_methods": {"the_level_lies": {"in the gap's lower half": "HSE06, DD-r²SCAN and HISS"}, "the_lower_barrier_on_the_curves_is": {"the hole's": "HSE06, DD-r²SCAN and HISS"}, "the_electron's_capture_is": {"inverted": "HSE06, DD-r²SCAN and HISS"}, "the_hole's_capture_is": {"not inverted": "HSE06, DD-r²SCAN and HISS"}, "range_of_λ_among_the_hybrids_as_percent_of_its_mean": 24}, "atoms_in_HSE06": {"orbital_that_takes_the_carrier": "By Löwdin's projections at x = 0.5 and one k-point, which can make like atoms differ, it has 50% on O9 (mostly p), 9% on O13 (mostly p), 7% on O15 (mostly p) and 7% on O14 (mostly p), and 10% on the half of the atoms that is furthest from the defect.", "bonds_and_near_distances_that_change_most_Å_from_+1_to_0": ["Hf3–O9 2.162 → 2.011", "O10–Li1 2.315 → 2.174", "O16–Hf3 2.108 → 2.223", "Hf2–O9 2.138 → 2.025", "O12–Hf2 2.108 → 2.209", "O8–Li1 2.292 → 2.197"], "columns": "atom | place at x = 0, in Å from the defect's middle | move to x = 1, in Å | moments at x = 0 and 1, in μB | Bader charges likewise", "nearest_atoms": ["Li1 | -1.17 0.08 0.56 | 0.11 -0.03 0.13 | 0.00 0.00 | 0.87 0.87", "Lu1 | 1.17 -0.08 -0.56 | -0.01 0.04 -0.05 | 0.01 0.00 | 2.22 2.21", "O1 | -0.17 1.51 0.14 | 0.00 0.01 0.06 | 0.04 0.00 | -1.40 -1.42", "O2 | -0.80 -1.08 -0.81 | 0.01 0.03 0.04 | 0.00 0.00 | -1.42 -1.42", "O3 | -2.88 0.96 1.10 | 0.01 -0.01 0.01 | 0.00 0.00 | -1.44 -1.44", "O4 | 1.74 -1.55 0.93 | -0.01 0.01 -0.01 | 0.00 0.00 | -1.41 -1.41", "O5 | 2.65 1.16 -1.62 | 0.06 -0.01 0.02 | 0.00 0.00 | -1.41 -1.41", "O6 | 2.19 -1.62 -1.78 | 0.01 -0.01 0.00 | 0.00 0.00 | -1.40 -1.41", "O7 | 2.21 1.05 1.13 | 0.01 0.01 0.00 | 0.00 0.00 | -1.41 -1.41", "O8 | -1.11 -1.87 1.75 | -0.01 0.00 0.01 | 0.00 0.00 | -1.39 -1.39", "O9 | 0.22 0.66 -2.53 | 0.07 -0.02 0.00 | 0.73 0.00 | -0.88 -1.36", "O10 | -0.60 0.60 2.74 | -0.01 -0.01 0.01 | 0.00 0.00 | -1.39 -1.40", "Hf1 | -2.39 -0.50 2.64 | -0.02 -0.01 0.01 | 0.00 0.00 | 2.73 2.72", "O11 | -2.51 1.09 -1.50 | -0.01 0.02 0.00 | 0.01 0.00 | -1.41 -1.42", "Hf2 | -1.56 -0.51 -2.71 | 0.15 0.07 0.01 | 0.00 0.00 | 2.76 2.77", "O12 | -3.07 -1.61 -1.73 | 0.04 0.02 0.00 | 0.00 0.00 | -1.40 -1.41", "Hf3 | 1.55 2.23 -3.19 | -0.09 -0.09 0.03 | 0.00 0.00 | 2.77 2.76", "O13 | -0.22 -1.87 -3.41 | -0.04 -0.11 0.01 | 0.07 0.00 | -1.33 -1.37", "O14 | -0.25 3.17 -3.38 | -0.01 0.06 -0.05 | 0.05 0.00 | -1.34 -1.36", "O15 | 0.73 1.47 -5.02 | 0.01 0.05 -0.07 | 0.04 0.00 | -1.34 -1.36", "O16 | 2.55 3.69 -4.33 | 0.00 0.00 0.01 | 0.00 0.00 | -1.40 -1.41"]}, "curves_in_HSE06": {"columns": "x | Q in u½Å | the cell's energy in eV above its own minimum, of Lu_Hf–Li_i(+1) | of Lu_Hf–Li_i(0). Brackets mark a point that the curve leaves out, as one charge's electrons are changing their state there or before it, and a dash one that wasn't obtained.", "points": ["-1.77 | -6.00 | 2.605 | 6.755", "-1.31 | -4.44 | 1.405 | 4.778", "-0.87 | -2.96 | 0.609 | 3.193", "-0.46 | -1.55 | 0.163 | 1.975", "0.00 | 0.00 | 0.000 | 0.953", "0.25 | 0.85 | 0.043 | 0.544", "0.50 | 1.70 | 0.156 | 0.246", "0.75 | 2.54 | (0.278) | 0.063", "1.00 | 3.39 | (0.317) | 0.000", "1.38 | 4.67 | (0.463) | 0.148", "1.75 | 5.94 | (0.903) | 0.613", "2.12 | 7.20 | (1.675) | 1.414", "2.50 | 8.47 | (2.845) | 2.617"]}, "host_crystal": {"primitive_cell_Å": ["5.1136 0.0000 -0.0068", "0.0000 5.1816 0.0000", "-0.8647 0.0000 5.2237"], "supercell_matrix": [[-1, 2, -1], [1, 2, 1], [2, -1, -1]], "nearest_image_Å": 12.4, "means_over_directions_in_r²SCAN": {"optical_permittivity": 4.55, "static_permittivity": 17.6, "mean_longitudinal_optical_phonon_meV": 83}, "masses_of_one_band_and_valley_in_HSE06": {"electron": {"density_of_states": 1.6, "harmonic_mean": 1.3}, "hole": {"density_of_states": 3.1, "harmonic_mean": 2.7}}}, "notes_on_the_results": {"notes_with_values_in_HSE06_unless_they_name_another_method": ["In HISS an atom ended over 0.25 Å from its start, so the values are for another structure than HSE06's.", "In HISS an atom moves by over 0.6 Å, so one straight vibration describes the change only roughly.", "In r²SCAN a carrier spread over the cell on relaxing, so there are no values.", "With no defect, this host traps two holes in HSE06 as an O–O bond, and this level is little deeper than that, if at all. "]}, "run_times": ["HSE06 relaxation and search for lower electronic states in our DFT code, 3 runs (145 atoms): 36 to 61 s each on one H100.", "HSE06 in our DFT code: both charges' relaxations, the points of both curves, and the searches for lower electronic states (145 atoms): 340 s on one H100.", "HSE06 relaxation of the perfect supercell, and band edges in the primitive cell, in our DFT code (144 atoms): 19 s on one H200.", "HSE06 electron–phonon couplings with the band edges in our DFT code (145 atoms): 149 s on one H100.", "DD-r²SCAN in our DFT code: both charges' relaxations, the points of both curves, and the searches for lower electronic states (145 atoms): 426 s on one H100.", "DD-r²SCAN relaxation of the perfect supercell, and band edges in the primitive cell, in our DFT code (144 atoms): 17 s on one H200.", "HISS in our DFT code: both charges' relaxations, the points of both curves, and the searches for lower electronic states (145 atoms): 393 s on one H100.", "HISS relaxation of the perfect supercell, and band edges in the primitive cell, in our DFT code (144 atoms): 49 s on one H200.", "r²SCAN in our DFT code: both charges' relaxations, the points of both curves, and the searches for lower electronic states (145 atoms): 1,026 s on 32 vCPUs (Intel Xeon 6975P-C).", "r²SCAN relaxation of the perfect supercell, and band edges in the primitive cell, in our DFT code (144 atoms): 20 s on 32 vCPUs (AMD EPYC)."]}